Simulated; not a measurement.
{"formula": "BiMg30NiO32", "space_group": "Pmmm", "property": "refractive index and optical absorption", "method": {"name": "r²SCAN+U by independent particles, moved to HSE06's gap, without excitons, local fields, phonons or spin–orbit coupling", "program": "dft", "known_error": "We have no test on magnets, and in our tests on 54 other crystals with direct gaps over 1.2 eV, it missed the refractive index measured below the gap by 3% on average."}, "notes": ["In a magnet one shift for all transitions is crude, and those within an ion's own shell, which colour many such crystals, are missing. If p, d or f levels of Bi form a band edge, spin–orbit coupling mixes them, which can brighten a weak or forbidden transition, though not one that parity forbids, and can shrink the spread between polarisations.", "Spin–orbit coupling, which is left out, narrows the band gap by an estimated 0.46 eV, and may move the onsets by as much. A solar cell's efficiency could be far from this one.", "The onsets share the error of HSE06's gap. In our tests on 44 magnetic insulators of 3d metals, HSE06 missed the measured gap, mostly an edge of absorption, by 0.7 eV on average, and was usually too wide.", "The remaining notes are on the crystal's structure and ground state.", "In our tests on oxides, the gap in r²SCAN with a U missed measured ones by 0.5 eV on average, and was about as often too wide as too narrow.", "With spin–orbit coupling a gap in r²SCAN+U is usually too narrow, so it needn't be nearer the real one than the gap without.", "r²SCAN+U can choose the wrong magnetic order, or give one to a crystal that really has none.", "With a U, an order of the d orbitals can distort a crystal far more than it really does."], "caution": "Some of these results are doubtful; see the notes after them.", "structure": {"cell": {"a": 8.484, "b": 8.522, "c": 8.53}, "sites": [["Bi", "1a", 0, 0, 0], ["Mg", "1b", 0.5, 0, 0], ["Mg", "1c", 0, 0, 0.5], ["Mg", "1d", 0.5, 0, 0.5], ["Mg", "1e", 0, 0.5, 0], ["Mg", "1g", 0, 0.5, 0.5], ["Mg", "1h", 0.5, 0.5, 0.5], ["Mg", "4u", 0, 0.2585, 0.2568], ["Mg", "4v", 0.5, 0.2539, 0.2486], ["Mg", "4w", 0.2584, 0, 0.257], ["Mg", "4x", 0.2546, 0.5, 0.2494], ["Mg", "4y", 0.2614, 0.2601, 0], ["Mg", "4z", 0.252, 0.2519, 0.5], ["Ni", "1f", 0.5, 0.5, 0], ["O", "2i", 0.2656, 0, 0], ["O", "2j", 0.2511, 0, 0.5], ["O", "2k", 0.2451, 0.5, 0], ["O", "2l", 0.2474, 0.5, 0.5], ["O", "2m", 0, 0.2665, 0], ["O", "2n", 0, 0.2517, 0.5], ["O", "2o", 0.5, 0.2368, 0], ["O", "2p", 0.5, 0.2478, 0.5], ["O", "2q", 0, 0, 0.2671], ["O", "2r", 0, 0.5, 0.253], ["O", "2s", 0.5, 0, 0.2549], ["O", "2t", 0.5, 0.5, 0.2669], ["O", "8A", 0.2491, 0.2493, 0.2491]], "relaxed_in": "r²SCAN+U (U = 2.4 eV on Ni)", "starting_structure": "a calculated one from the Materials Project"}, "values": {"refractive_index_at_long_wavelengths": 1.77, "electronic_permittivity": 3.12, "refractive_index_at_589_nm": 1.8, "refractive_index_at_589_nm_by_polarisation": {"along a": 1.79, "along b": 1.8, "along c": 1.8}, "birefringence_at_long_wavelengths": 0.005, "birefringence_at_589_nm": 0.007, "abbe_number": null, "onset_of_direct_absorption_at_1_per_μm_eV": 4.86, "onset_above_band_gap_eV": 2.79, "onset_of_direct_absorption_at_10_per_μm_eV": 5.42, "direct_absorption_at_589_nm_per_μm": 0, "efficiency_of_an_ideal_solar_cell_0.5_μm_thick_by_direct_absorption_percent": 3.2}, "ground_state": {"method": "r²SCAN+U", "program": "dft", "energy_above_hull_meV_per_atom": 81, "magnetic_order": "ferromagnetic", "kind_of_order_is_decided_in_this_method": false}, "notes_on_the_results": {"notes": ["Every transition is moved up by 0.81 eV, which makes the least direct gap 2.10 eV, as in HSE06. The band gap in HSE06 is 2.06 eV, and without phonons nothing is absorbed between the two. The calculated cell is nearly 32 copies of a smaller one, whose bands it folds together, so the least direct gap here may be an indirect gap of that smaller cell.", "The transition across r²SCAN+U's least direct gap, at Γ in this cell's folded zone, is forbidden or nearly so: its Kane energy 2|p|²/m is under 0.01 eV. No transition at that point up to 3.0 eV higher has a mean Kane energy of 1 eV.", "Direct absorption that is under 1 per μm, but can still matter in a thick piece, begins at the least direct gap of 2.10 eV.", "Some polarisation reaches 1 per μm at 2.70 eV, but from 3.80 to 4.81 eV none does, and only at 4.88 eV do they all. By axis, it is first reached at 2.94 eV along a, 2.70 eV along b and 4.81 eV along c. In between, the strongest absorption falls back to 0.10 per μm, at 3.08 eV.", "Up to 9 eV, the mean ε₂, smoothed by 0.1 eV, has peaks of 1.7 at 5.7 eV and 2.4 at 8.1 eV.", "The mean index rises by 0.0190 from 656 to 486 nm, for an Abbe number of 42.0, which doesn't count, since the crystal absorbs at or near those wavelengths.", "Sunlight (AM1.5G) offers 13.2 mA/cm² above the band gap of 2.06 eV, of which a film 500 nm thick on a mirror, with no reflection at its front, absorbs 2.1. With only the radiative loss of a perfect absorber with that gap, a film's efficiency would be 3.2%.", "A weaker band lies below the main absorption, and the onset at 1 per μm may be either's.", "The remaining notes are on the crystal's structure and ground state.", "The crystal's structure is within 0.1 Å of space group P4/mmm.", "The crystal's relaxation began in space group P4/mmm with 64 atoms in the primitive cell, and didn't keep that symmetry.", "The magnetic order is undecided, since the lowest states are too close to rank with confidence. The spins lie 8.5 Å or more apart and hardly couple, so they would be paramagnetic at all but the lowest temperatures.", "The ground state's band edges weren't searched for again with spin–orbit coupling, so its gap with that may be too wide."]}, "run_times": {"this_property": ["HSE06 single point with band energies (64 atoms, 8 k-points, bands at 5 k-points, spin-polarised): 87 s on 32 vCPUs (Intel Xeon).", "r²SCAN+U single point with independent-particle optics (64 atoms, 72 k-points, 36-point k-mesh for the optics, 420 bands, k·p interpolation between the k-points, spin-polarised): 4.0 min on 16 vCPUs (Intel Xeon).", "r²SCAN+U single point with independent-particle optics (64 atoms, 72 k-points, 1 k-point for the optics, 81 empty bands, spin-polarised): 5.5 min on 16 vCPUs (Intel Xeon).", "Together these used 3.3 vCPU-hours."]}}